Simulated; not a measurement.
{"formula": "Ca3Mn2O6", "space_group": "I4/mmm", "property": "phonon spectrum", "method": {"name": "harmonic phonons by finite displacements in r²SCAN+U", "program": "Our DFT code for the forces and phonopy 4.13 for the dynamical matrices, with our own scripts for the force constants, their interpolation and the sums", "known_error": "In our tests of r²SCAN, 11 of 136 crystals with a measured structure had an imaginary mode, and in 7 crystals whose lowest mode was at 20i to 73i cm⁻¹, VASP's lay within 9 cm⁻¹ of it. Those tests had phonopy's usual interpolation, and not this one, which hasn't been tested against measurement. It's least sure for the softest sound waves, which it can make too stiff or too soft, above all in layers, chains or molecules."}, "notes": ["The force constants are from frozen waves at 5 distinct wavevectors, on a superlattice that is at least 7 Å across.", "Its magnetic state has less symmetry than its space group, as has any distortion that comes with it, which can split modes, and where it makes two kinds of one named point, the softer is listed.", "The LO–TO splitting is from Born charges and ε∞ found by perturbation theory in our DFT code with PBEsol+U, on the crystal as relaxed in PBEsol+U, with a U of 3.9 eV on Mn, so the longitudinal modes and the highest frequency are less sure than the rest.", "The optical frequencies at Γ are without the shift of the longitudinal modes.", "The zone's boundary is listed only where a wave doubles the cell.", "A negative frequency is an imaginary one.", "Wavevectors q are in the reciprocal axes of the conventional cell.", "The remaining notes are on the crystal's structure and ground state.", "In our tests on oxides, the gap in r²SCAN with a U missed measured ones by 0.5 eV on average, and was about as often too wide as too narrow.", "r²SCAN+U can choose the wrong magnetic order, or give one to a crystal that really has none."], "caution": "Some of these results are doubtful; see the notes after them.", "values": {"has_imaginary_modes": true, "most_imaginary_frequency_cm-1": -67, "most_imaginary_at": "q = (1/2, 1/2, 0)", "highest_frequency_cm-1": 826, "optical_frequencies_at_gamma_cm-1": [82, 83, 94, 95, 135, 135, 152, 164, 164, 193, 201, 244, 245, 247, 247, 250, 287, 292, 359, 367, 367, 372, 372, 411, 591, 609, 640, 640, 644, 644], "highest_longitudinal_frequency_at_gamma_cm-1": 788, "frequencies_at_zone_boundary_cm-1": {"q = (1/2, 1/2, 0)": [-67, -38, 40, 91, 98, 102, 131, 151, 183, 187, 193, 204, 232, 239, 253, 269, 277, 301, 323, 347, 358, 412, 417, 434, 437, 481, 507, 532, 537, 561, 564, 816, 826], "q = (0, 0, 1)": [65, 65, 67, 67, 97, 97, 100, 100, 115, 121, 151, 195, 195, 222, 222, 251, 257, 257, 259, 267, 320, 368, 368, 372, 372, 414, 432, 609, 640, 640, 644, 644, 691], "q = (1/2, 0, 1/2)": [68, 101, 101, 128, 153, 162, 165, 180, 181, 184, 201, 220, 255, 256, 256, 262, 271, 326, 330, 333, 342, 354, 356, 359, 363, 454, 481, 548, 549, 625, 629, 749, 776]}, "dispersion_cm-1": {"(ζ, 0, 0)": {"ζ = 0": [0, 0, 0, 82, 94, 95, 135, 135, 145, 152, 164, 191, 193, 201, 244, 245, 247, 250, 251, 287, 292, 359, 367, 372, 372, 411, 429, 591, 609, 640, 640, 644, 788], "ζ = 1/2*": [68, 101, 101, 130, 147, 160, 167, 180, 181, 195, 201, 211, 254, 255, 256, 263, 277, 320, 330, 333, 346, 354, 356, 359, 363, 453, 482, 547, 550, 625, 629, 749, 776], "ζ = 1": [65, 65, 67, 67, 97, 97, 100, 100, 115, 121, 151, 195, 195, 222, 222, 251, 257, 257, 259, 267, 320, 368, 368, 372, 372, 414, 432, 609, 640, 640, 644, 644, 691]}, "(ζ, ζ, 0)": {"ζ = 0": [0, 0, 0, 82, 94, 95, 135, 135, 145, 152, 164, 191, 193, 201, 244, 245, 247, 250, 251, 287, 292, 359, 367, 372, 372, 411, 429, 591, 609, 640, 640, 644, 788], "ζ = 1/4*": [97, 103, 106, 109, 127, 129, 153, 155, 164, 187, 218, 230, 242, 250, 256, 270, 278, 297, 301, 322, 325, 343, 355, 359, 383, 446, 484, 539, 562, 602, 604, 762, 810], "ζ = 1/2": [-67, -38, 40, 91, 98, 102, 131, 151, 183, 187, 193, 204, 232, 239, 253, 269, 277, 301, 323, 347, 358, 412, 417, 434, 437, 481, 507, 532, 537, 561, 564, 816, 826]}, "(0, 0, ζ)": {"ζ = 0": [0, 0, 0, 82, 83, 94, 95, 135, 135, 152, 164, 164, 193, 231, 244, 245, 247, 247, 250, 287, 307, 367, 367, 372, 372, 411, 439, 609, 640, 640, 644, 644, 680], "ζ = 1/2*": [35, 35, 61, 80, 80, 95, 95, 116, 116, 152, 166, 181, 181, 232, 232, 246, 251, 254, 254, 276, 315, 368, 368, 372, 372, 412, 436, 609, 640, 640, 644, 644, 685], "ζ = 1": [65, 65, 67, 67, 97, 97, 100, 100, 115, 121, 151, 195, 195, 222, 222, 251, 257, 257, 259, 267, 320, 368, 368, 372, 372, 414, 432, 609, 640, 640, 644, 644, 691]}}, "density_of_states": {"bin_width_cm-1": 50, "percent_of_modes": [0, 7, 13, 10, 12, 12, 9, 11, 3, 4, 4, 4, 4, 0, 1, 3, 2], "percent_imaginary": 0.3}, "mean_frequency_cm-1": null, "zero_point_energy_meV_per_atom": null, "vibrational_entropy_J_per_K_mol_atoms": null, "isochoric_heat_capacity_J_per_K_mol_atoms": null}, "structure": {"cell": {"a": 3.733, "c": 19.165}, "sites": [["Ca", "2a", 0, 0, 0], ["Ca", "4e", 0, 0, 0.1854], ["Mn", "4e", 0, 0, 0.4056], ["O", "4e", 0, 0, 0.3014], ["O", "8g", 0, 0.5, 0.0809]], "relaxed_in": "r²SCAN+U (U = 1.7 eV on Mn)", "starting_structure": "a calculated one from the Alexandria database"}, "ground_state": {"method": "r²SCAN+U", "program": "our DFT code", "energy_above_hull_meV_per_atom": 62, "magnetic_order": "antiferromagnetic"}, "notes_on_the_results": {"notes": ["For the interpolation, each force constant, apart from the dipoles' part, which is summed by Ewald's method, is shared among its pair's periodic images, with weights that fall as the seventh power of their distance, and the shares are then adjusted to meet Born and Huang's conditions of rotational invariance and zero stress. That leaves the modes at the superlattice's own wavevectors as they were calculated.", "There are imaginary modes at 2 of the 5 wavevectors that were calculated. The lowest calculated mode is 67i cm⁻¹ at q = (1/2, 1/2, 0). It has 75% of its kinetic energy on O and 25% on Ca, and moves the atoms mostly perpendicular to c. O moves furthest. So the crystal would distort at 0 K, unless zero-point motion prevents it. Heat can make such a structure stable, which harmonic phonons can't show.", "The sums over the modes don't count as values, since they need every mode to be real. With every imaginary mode, which is 0.3% of all, taken as a real one of the same size, the sums over the zone give a mean frequency of 319 cm⁻¹, a zero-point energy of 59.2 meV per atom, and at 298 K an entropy of 21.7 and a heat capacity of 20.0 J/(K·mol of atoms). The lowest gap in the spectrum runs from 508 to 532 cm⁻¹.", "The forces are those of its calculated antiferromagnetic order at 0 K.", "The dispersion's lines are in the reciprocal axes of the conventional cell, and run from Γ up to the wave that doubles the primitive cell. A point with * is interpolated, which is least sure for the lowest branches, and can make a real mode imaginary, or an imaginary one real. At ζ = 0 the longitudinal modes have their shift for that direction. On a superlattice under 10 Å across, a low mode with * can be off by half or more, as one was in our test of HfVGe. The moments make some equivalent directions unlike. Each line is only one of those, and its indices don't say which.", "The remaining notes are on the crystal's structure and ground state.", "Another structure of this formula, one built by analogy in space group R-3c, lies 52 meV per atom below the crystal."]}, "run_times": {"this_property": ["Our DFT code, r²SCAN+U single point, 49 runs (spin-polarised): from 13 s (22 atoms, 96 k-points) to 1.9 min (44 atoms, 48 k-points) on 16 vCPUs, summing to 36 min.", "Our DFT code, PBEsol+U single point, 4 runs (22 atoms, spin-polarised): from 5 s (24 k-points, light settings) to 13 s (36 k-points) on 4 vCPUs (Intel Xeon), summing to 31 s.", "Our DFT code, PBEsol+U single point (22 atoms, 144 k-points, spin-polarised): 11 s on 16 vCPUs (Intel Xeon).", "Our DFT code, PBEsol+U search for the lowest filling of the orbitals, 2 runs (22 atoms, 15 k-points, spin-polarised, light settings): 4 to 5 s each on 4 vCPUs (Intel Xeon).", "Our DFT code, PBEsol+U relaxation (22 atoms, 36 k-points, spin-polarised, 6 steps): 16 s on 16 vCPUs (Intel Xeon).", "Our DFT code, PBEsol+U single point with band energies, 2 runs (22 atoms, 144 k-points, spin-polarised): 10 s (bands at 15 k-points) and 19 s (bands at 63 k-points) on 16 vCPUs.", "Our DFT code, PBEsol+U DFPT permittivity and Born charges with their ground state (22 atoms, 120 k-points, further k-points of its own for the field's response, spin-polarised): 42 s on 16 vCPUs (Intel Xeon).", "phonopy, phonon spectrum and thermal properties from given force constants (11 atoms): 3 s on 4 vCPUs (AMD EPYC).", "phonopy, phonon spectrum and thermal properties from given force constants (11 atoms): 24 s on 1 vCPU (Intel Xeon).", "phonopy, phonon density of states from given force constants (11 atoms): 9 s on 1 vCPU (Intel Xeon).", "phonopy, phonon dispersion from given force constants (11 atoms): 1 s on 1 vCPU (Intel Xeon).", "Together these used 10 vCPU-hours."]}}